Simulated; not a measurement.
{"step": "SiHCl2* → SiCl2* + H*", "face": "TiSi(210)", "about": "Part of a network of reactions for the thermal atomic layer deposition of TiSi on itself. The slab was cut from the crystal at rev-vdW-DF2's lattice (a = 6.520, b = 3.632, c = 4.994 Å), and is 8.2 Å thick, with its lowest 56% of atoms held and Si outermost. In rev-vdW-DF2 it had the lowest surface energy of 38 endings of 9 low-index faces that aren't polar, each in its smallest cell, at chemical potentials midway between those of the film's equilibria with its two neighbouring solids. In rev-vdW-DF2's tests of this slab with Cl, CO and an adatom, a finer k-mesh than the energies' moved an energy of adsorption by up to 0.005 eV (0.3%), a wider cell (where the site was the same) by 0.006 eV (0.4%), and more held layers by 0.03 eV (1.6%), where the percentages are of those energies' mean size.", "method": "Plane-wave PAW DFT in our DFT code. rev-vdW-DF2 made the structures and vibrations, from starts that learned potentials proposed, and r²SCAN+rVV10, optB88-vdW and RPBE are single points on those structures. optB88-vdW is close kin to rev-vdW-DF2, so their agreement shows little, and RPBE has no dispersion, so it binds large fragments too weakly. A star marks what is adsorbed. Each fragment is alone in its cell on a clean face, where a film that grows is crowded and rough. Energies are electronic, with no zero-point energy unless they say so. The slab is Ti32Si32, with its lowest 36 atoms held, in a cell of 0.97 nm² by 25 Å, with a dipole correction. Its k-mesh is 2×2 shifted for structures and 3×3 shifted for energies, which are extrapolated from a Gaussian smearing of 0.2 eV. Each energy had a search for lower electronic states. rev-vdW-DF2's also tested for a magnet, and the other methods have spin only where it found one. Wavenumbers are with the slab held still, so by the reduced mass the stretch of a bond to one of its atoms is too low, by up to about half where that atom is much the lighter. Reactants and products are each at their lowest found, and apart, from runs that aren't among those timed here. Atoms count as bonded within 1.22 times the sum of their covalent radii plus 0.1 Å, and hollows of different stacking aren't told apart.", "search": "The learned potential PET-MAD began 18 scans and 40 guesses with the bonds half made, and refined the lowest, which it also tried at 24 other places. Another learned potential climbed from 32 copies of the lowest tops. DFT tried 3 of the lowest paths, and a lower one may exist. Moves between sites and conformers are taken to be faster than the step. One calculator jumped between all these structures, which is the likely cause of any warning on its trajectory's energy.", "known_errors": ["Against 15 barriers of small molecules on Ru, Rh, Ir and NiAl, derived from measurements (three are those of functionals that match molecular beams, one of them RPBE), the mean absolute error was 0.41 eV (46% of the mean size) in rev-vdW-DF2, 0.50 (55%) in r²SCAN+rVV10, 0.35 (39%) in optB88-vdW and 0.16 (18%) in RPBE. On average rev-vdW-DF2 put the 7 from the gas 0.56 eV (77%) too low, the 5 splittings on the surface 0.29 eV (31%) too low and the 3 recombinations 0.28 eV (22%) too high. In rev-vdW-DF2, 29 differences between them of over 0.2 eV (0.87 on average) were 58% off, and 86% had the right sign. So rev-vdW-DF2 missed our pass mark (0.2 eV and 25%, with differences under 50% off and 85% right in sign). RPBE met it. Trends between faces are barely tested. No measured case had a halogen, a precursor or a large ligand, or was on Mo or a silicide.", "A random 162 steps were searched again on PET-MAD alone, about three times as hard and from another seed. In rev-vdW-DF2 its top was over 0.1 eV lower (about 14% of a typical barrier) in 24, and that much higher in 11. Only 10 of the lower ones were converged saddles that lead to the products, and those were at most 0.5 eV lower.", "As a test of the program alone, VASP made r²SCAN+rVV10 single points on the same structures for 1099 steps of smaller fragments without spin. Its barriers differed from our DFT code's by a mean 0.004 eV (0.6% of their mean size), and by at most 0.03."], "outcome": "The top is a saddle that was converged on DFT's forces, with a negative curvature along its mode. DFT relaxations from its two sides gave the structures before and after it. Those could stop at 0.05 eV/Å, so either may be a shelf and no true minimum.", "top_above_the_reactants_eV": {"rev-vdW-DF2": 0.51, "r²SCAN+rVV10": 0.47, "optB88-vdW": 0.58, "RPBE": 0.36, "range": "0.22 eV, 46% of their mean size (0.11 eV without RPBE)"}, "reaction_energy_eV": {"rev-vdW-DF2": 0.12, "r²SCAN+rVV10": 0.2, "optB88-vdW": 0.19, "RPBE": 0.23, "range": "0.11 eV, 59% of their mean size (0.08 eV without RPBE)", "signs": "agree"}, "rates": {"about": "By transition-state theory, at kT/h over the highest in free energy of the top and the two sides, with no tunnelling, diffusion or count of equivalent paths. Where two fragments meet, a constant is per site, and is to be multiplied by both coverages. The adsorbate's atoms vibrate harmonically on a rigid slab, with imaginary modes and those under 50 cm⁻¹ raised to that, which understates the entropy of what is loosely bound.", "°C": [200, 300, 400], "forward": {"rev-vdW-DF2_zero_point_change_to_the_top_eV": -0.08, "rev-vdW-DF2_prefactor_over_the_top_at_300_°C_per_s": "1.2e+13", "log10_rate_constant_per_s": {"rev-vdW-DF2": [8.5, 9.4, 10.0], "r²SCAN+rVV10": [8.9, 9.7, 10.3], "optB88-vdW": [7.7, 8.7, 9.4], "RPBE": [10.0, 10.6, 11.0], "range": [2.3, 1.9, 1.6], "range_without_RPBE": [1.2, 1.0, 0.9]}}, "backward": {"rev-vdW-DF2_zero_point_change_to_the_top_eV": -0.04, "rev-vdW-DF2_prefactor_over_the_top_at_300_°C_per_s": "1.2e+13", "log10_rate_constant_per_s": {"rev-vdW-DF2": [9.4, 10.1, 10.6], "r²SCAN+rVV10": [10.6, 11.1, 11.4], "optB88-vdW": [9.3, 10.0, 10.5], "RPBE": [12.1, 12.3, 12.5], "range": [2.8, 2.3, 2.0], "range_without_RPBE": [1.3, 1.1, 0.9]}}}, "in_rev-vdW-DF2": {"apart": {"SiHCl2*": "Cl to 1 Ti (×2); Si to 1 Ti", "SiCl2*": "Cl to 1 Ti (×2); Si to 1 Si and 3 Ti", "H*": "H to 1 Si and 2 Ti"}, "along_the_path": {"before": {"eV_against_the_top_on_the_structures_mesh": -0.17, "parting_Si2–H3_Å": 1.58, "bonded": "Si to 1 Si and 2 Ti; H to 1 Ti; Cl to 1 Ti"}, "top": {"eV_against_the_top_on_the_structures_mesh": 0.0, "parting_Si2–H3_Å": 2.01, "bonded": "Si to 1 Si and 2 Ti; H to 1 Ti; Cl to 1 Ti"}, "after": {"eV_against_the_top_on_the_structures_mesh": -0.11, "parting_Si2–H3_Å": 2.6, "bonded": "Si to 1 Si and 2 Ti; H to 1 Si and 2 Ti; Cl to 1 Ti"}}, "at_the_top": {"bonds_to_the_slab_Å": {"Si2–Si(s)": [2.4], "Si2–Ti(s)": [2.44, 3.0], "H3–Ti(s)": [1.84], "Cl4–Ti(s)": [2.59]}, "own_bonds_Å": {"Cl1–Si2": 2.08, "Si2–Cl4": 2.19}, "bader_charge_e": -0.73, "bader_charges_e": {"Cl1": -0.73, "Si2": 1.1, "H3": -0.37, "Cl4": -0.72}, "work_function_eV": {"clean": 4.59, "with_it": 4.78}, "d_band_centre_of_the_bonded_atoms_when_clean_eV": 1.05, "largest_move_of_a_slab_atom_Å": 0.18, "wavenumbers_cm-1": "665i 59 59 89 121 169 221 248 381 458 522 1370", "structure_Å": "Cl1 0.00 0.00 3.21; Si2 -0.81 -0.73 1.44; H3 -2.23 0.51 0.73; Cl4 -2.09 -2.34 2.21; Ti(s) -1.24 0.18 -0.78; Ti(s) -1.82 -2.97 -0.29; Si(s) 0.63 -2.03 0.01"}}, "run_times": ["a search for a fragment's poses with the learned potential PET-MAD (68 atoms): 231 s on 16 vCPUs (AMD EPYC).", "a search for a step's saddles with the learned potential PET-MAD (68 atoms): 699 s on 16 vCPUs (AMD EPYC).", "rev-vdW-DF2 search for a saddle and its ends in our DFT code, with the learned potential PET-MAD choosing the steps (68 atoms): 398 s on 16 vCPUs (AMD EPYC).", "rev-vdW-DF2 relaxation of a slab in our DFT code (64 atoms): 52 s on 16 vCPUs (Intel Xeon).", "rev-vdW-DF2 single point on a slab in our DFT code, with a search for lower electronic states, 3 runs (64 to 68 atoms): 60 to 227 s each on 16 vCPUs (AMD EPYC, Intel Xeon).", "r²SCAN+rVV10 single point on a slab in our DFT code, with a search for lower electronic states, 2 runs (64 to 68 atoms): 188 to 346 s each on 16 vCPUs (Intel Xeon).", "optB88-vdW single point on a slab in our DFT code, with a search for lower electronic states, 2 runs (64 to 68 atoms): 26 to 72 s each on 16 vCPUs (AMD EPYC, Intel Xeon).", "RPBE single point on a slab in our DFT code, with a search for lower electronic states, 2 runs (64 to 68 atoms): 26 to 32 s each on 16 vCPUs (AMD EPYC, Intel Xeon).", "searches for saddles and their ends with a learned potential, and not DFT (68 atoms): 31 s on one shared H100.", "rev-vdW-DF2 force constants of an adsorbate by finite differences in our DFT code (68 atoms): 355 s on 16 vCPUs (Intel Xeon)."]}